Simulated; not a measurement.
{"series": "Capture at the levels of Ge_Al–O_i in α-Al₂O₃", "what_changes": "the charge", "about": "These values are gathered from the members' own records, and the series may have further members that aren't given here. A pair of members is compared in the methods that have both. The methods disagree on it if two put it in opposite orders, each by more than any stated margin, and it's otherwise too close to tell if one is within that margin. Signs are counted likewise. A percentage is null where the mean size is within the margin. Agreement between methods doesn't show that they're right.", "quantities": [{"quantity": "the level above the valence band, in eV", "methods_and_checks": ["DFT, in supercells of 120 to 224 sites, with the screened hybrid HSE06, r²SCAN with 1/ε∞ of exact exchange (DD-r²SCAN), the middle-range hybrid HISS and plain r²SCAN. Each has its own band edges and its own curves, along the line between the two charges' minima. A small v is a vacancy. HSE06's levels passed their lab check, missing 55 measured ones, mostly in Si, Ge and GaN, by 0.13 eV on average (10% of the gap), while HISS's and r²SCAN's failed it. HSE06's differences within a host missed by 0.14 eV, nearly their own mean size, its only three in oxides were about 0.4 eV too shallow, and no gate oxide or silicon nitride was checked."], "members": [{"member": "(+1/0)", "note": "0 is never the stable charge. Its own record has further notes.", "HSE06": 4.11, "DD-r²SCAN": 5.13, "HISS": 4.84, "r²SCAN": 3.12}, {"member": "(0/-1)", "note": "0 is never the stable charge. Its own record has further notes.", "HSE06": 3.31, "DD-r²SCAN": 4.39, "HISS": 3.84, "r²SCAN": 2.6}, {"member": "(-1/-2)", "note": "-2 is never the stable charge.", "HSE06": 6.03, "DD-r²SCAN": 7.11, "HISS": 6.73, "r²SCAN": 5.18}, {"member": "(-2/-3)", "note": "-2 is never the stable charge.", "HSE06": 5.99, "DD-r²SCAN": 7.2, "HISS": 6.68, "r²SCAN": 5.27}], "agreement": {"margin": 0.03, "all methods": {"on_each_member's_sign": {"agree": 4, "disagree": 0}, "on_each_pair's_order": {"agree": 5}}, "DD-r²SCAN against HSE06": {"on_each_member's_sign": {"agree": 4, "disagree": 0}, "on_each_pair's_order": {"agree": 5}, "mean_difference": 1.1, "mean_absolute_difference_as_percent_of_the_mean_size": 22.6, "mean_absolute_difference_in_changes_between_members_as_percent_of_their_mean_size": 5.7}, "HISS against HSE06": {"on_each_member's_sign": {"agree": 4, "disagree": 0}, "on_each_pair's_order": {"agree": 6, "disagree": 0}, "mean_difference": 0.662, "mean_absolute_difference_as_percent_of_the_mean_size": 13.6, "mean_absolute_difference_in_changes_between_members_as_percent_of_their_mean_size": 6.1}, "r²SCAN against HSE06": {"on_each_member's_sign": {"agree": 4, "disagree": 0}, "on_each_pair's_order": {"agree": 5}, "mean_difference": -0.818, "mean_absolute_difference_as_percent_of_the_mean_size": 16.8, "mean_absolute_difference_in_changes_between_members_as_percent_of_their_mean_size": 9.7}}}, {"quantity": "the mean of the two charges' relaxation energies, in eV", "methods_and_checks": ["DFT, in supercells of 120 to 224 sites, with the screened hybrid HSE06, r²SCAN with 1/ε∞ of exact exchange (DD-r²SCAN), the middle-range hybrid HISS and plain r²SCAN. Each has its own band edges and its own curves, along the line between the two charges' minima. A small v is a vacancy. These missed their lab check: 20 in HSE06, mostly in GaN, were too large by 0.17 eV on average (53% of their mean), as an offset and not a factor, though changes within a host were good to 28%."], "members": [{"member": "(+1/0)", "note": "0 is never the stable charge. Its own record has further notes.", "HSE06": 3.34, "DD-r²SCAN": 3.72, "HISS": 3.71, "r²SCAN": 3.12}, {"member": "(0/-1)", "note": "0 is never the stable charge. Its own record has further notes.", "HSE06": 2.58, "DD-r²SCAN": 2.89, "HISS": 2.88, "r²SCAN": 2.36}, {"member": "(-1/-2)", "note": "-2 is never the stable charge.", "HSE06": 1.83, "DD-r²SCAN": 2.04, "HISS": 2.04, "r²SCAN": 1.76}, {"member": "(-2/-3)", "note": "-2 is never the stable charge.", "HSE06": 1.61, "DD-r²SCAN": 1.78, "HISS": 1.79, "r²SCAN": 1.54}], "agreement": {"margin": 0.03, "all methods": {"on_each_member's_sign": {"agree": 4, "disagree": 0}, "on_each_pair's_order": {"agree": 6, "disagree": 0}}, "DD-r²SCAN against HSE06": {"on_each_member's_sign": {"agree": 4, "disagree": 0}, "on_each_pair's_order": {"agree": 6, "disagree": 0}, "mean_difference": 0.268, "mean_absolute_difference_as_percent_of_the_mean_size": 11.4, "mean_absolute_difference_in_changes_between_members_as_percent_of_their_mean_size": 12.3}, "HISS against HSE06": {"on_each_member's_sign": {"agree": 4, "disagree": 0}, "on_each_pair's_order": {"agree": 6, "disagree": 0}, "mean_difference": 0.265, "mean_absolute_difference_as_percent_of_the_mean_size": 11.3, "mean_absolute_difference_in_changes_between_members_as_percent_of_their_mean_size": 11.1}, "r²SCAN against HSE06": {"on_each_member's_sign": {"agree": 4, "disagree": 0}, "on_each_pair's_order": {"agree": 6, "disagree": 0}, "mean_difference": -0.145, "mean_absolute_difference_as_percent_of_the_mean_size": 6.2, "mean_absolute_difference_in_changes_between_members_as_percent_of_their_mean_size": 10.1}}}, {"quantity": "the classical barrier to capturing an electron, in eV, where the level is in the gap and the curves give one under 2.5", "methods_and_checks": ["DFT, in supercells of 120 to 224 sites, with the screened hybrid HSE06, r²SCAN with 1/ε∞ of exact exchange (DD-r²SCAN), the middle-range hybrid HISS and plain r²SCAN. Each has its own band edges and its own curves, along the line between the two charges' minima. A small v is a vacancy. These missed their lab check: half of 16 in HSE06 were 0.12 to 2.3 eV where the measured activation energy is under 0.09, so a high one doesn't show that the real capture is slow."], "members": [{"member": "(+1/0)", "note": "0 is never the stable charge. Its own record has further notes. HSE06's, DD-r²SCAN's, HISS's and r²SCAN's rest on an extended curve.", "HSE06": 0.02, "DD-r²SCAN": 0.0, "HISS": 0.01, "r²SCAN": 0.0}, {"member": "(0/-1)", "note": "0 is never the stable charge. Its own record has further notes. r²SCAN's rests on an extended curve."}, {"member": "(-1/-2)", "note": "-2 is never the stable charge. HSE06's and r²SCAN's rest on an extended curve.", "HSE06": 0.0, "HISS": 0.04, "r²SCAN": 0.0}, {"member": "(-2/-3)", "note": "-2 is never the stable charge.", "HSE06": 0.03, "r²SCAN": 0.01}]}, {"quantity": "the classical barrier to capturing a hole, in eV, where the level is in the gap and the curves give one under 2.5", "methods_and_checks": ["DFT, in supercells of 120 to 224 sites, with the screened hybrid HSE06, r²SCAN with 1/ε∞ of exact exchange (DD-r²SCAN), the middle-range hybrid HISS and plain r²SCAN. Each has its own band edges and its own curves, along the line between the two charges' minima. A small v is a vacancy. These missed their lab check: half of 16 in HSE06 were 0.12 to 2.3 eV where the measured activation energy is under 0.09, so a high one doesn't show that the real capture is slow."], "members": [{"member": "(+1/0)", "note": "0 is never the stable charge. Its own record has further notes.", "r²SCAN": 0.05}, {"member": "(0/-1)", "note": "0 is never the stable charge. Its own record has further notes. HSE06's and r²SCAN's rest on an extended curve.", "r²SCAN": 0.06}, {"member": "(-1/-2)", "note": "-2 is never the stable charge. HSE06's is over 2.5."}, {"member": "(-2/-3)", "note": "-2 is never the stable charge. HSE06's is over 2.5."}]}]}